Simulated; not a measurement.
{"formula": "AuScSnSe3", "space_group": "Pnma", "property": "Bader charges", "method": {"name": "r²SCAN+rVV10, with Bader's analysis of the density", "program": "our DFT code", "known_error": "In our tests on over 100 crystals, our DFT code's and VASP's mean charges of an element differed by 0.01 e in the median, and by about 0.3 e at most, in perchlorates, where our DFT code's match a calculation with all the electrons."}, "notes": ["Sites are numbered by element in the order of the structure's list, and are given only where an element's atoms differ by 0.05 e or more.", "A Bader charge is not an oxidation state: in a salt it's usually smaller, and in an alloy it also counts how the atoms share the space.", "Our own script averages the atoms' charges, and gives any maximum of the density on a bond between two like atoms of a non-metal or metalloid to those atoms.", "The values leave out spin–orbit coupling."], "caution": "The crystal's structure or ground state is in some doubt; see the notes after the results.", "values": {"mean_charges_e": {"Au": -0.08, "Sc": 1.78, "Sn": 0.96, "Se": -0.88}, "charges_of_unlike_sites_e": {"Se1": -0.84, "Se2": -0.86, "Se3": -0.95}, "mean_basin_volumes_Å3": {"Au": 24.3, "Sc": 11.5, "Sn": 23.9, "Se": 29.3}}, "structure": {"cell": {"a": 12.078, "b": 3.897, "c": 12.547}, "sites": [["Au", "4c", 0.1982, 0.25, 0.1025], ["Sc", "4c", 0.4773, 0.25, 0.8498], ["Sn", "4c", 0.3307, 0.25, 0.4309], ["Se", "4c", 0.0177, 0.25, 0.1964], ["Se", "4c", 0.2578, 0.25, 0.8023], ["Se", "4c", 0.3982, 0.25, 0.0552]], "relaxed_in": "r²SCAN+rVV10", "starting_structure": "a calculated one from the Open Quantum Materials Database"}, "ground_state": {"method": "r²SCAN+rVV10", "program": "our DFT code", "energy_above_hull_meV_per_atom": 116, "magnetic_order": "none"}, "notes_on_the_results": {"notes": ["The remaining notes are on the crystal's structure and ground state.", "At its size, the gap in r²SCAN+rVV10 is typically 20 to 40% too narrow, by our tests, and can be under half the real one."]}, "run_times": {"this_property": ["Our DFT code, r²SCAN+rVV10 single point with Bader charges (24 atoms, 90 k-points): 26 s on 16 vCPUs (AMD EPYC)."]}}